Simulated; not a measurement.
{"formula": "Bi2Ti4O11", "space_group": "C2/m", "property": "Seebeck coefficient against doping and temperature", "of": {"carriers": "electrons"}, "method": {"name": "Boltzmann equation at a constant relaxation time, on r²SCAN's bands with spin–orbit coupling", "program": "The DFT code and BoltzTraP2 26.3.1", "known_error": "In our only tests with gaps over 1 eV in r²SCAN, on three oxides and TiCoSb, whose gaps reach 2.2 eV, it fell short of all 14 measured coefficients, typically by a third."}, "notes": ["BoltzTraP2 interpolated the bands from 244 k-points that symmetry leaves distinct, and misses further points near the edges by about 1 meV.", "Each mass is that of one parabolic band with as many electrons and the same conductivity or Seebeck coefficient.", "The values without an axis are for grains of all orientations side by side. In so low a symmetry the axes are the conductivity's principal ones, which are found anew at each doping and temperature.", "While one sign of carrier conducts, the coefficient depends on how the relaxation time changes with energy, and not on its length. The second set of values has scattering in proportion to the density of states, which in doped crystals missed measurements by more, nearly always falling short, and sometimes had the wrong sign.", "The highest power factor is sought among the dopings of 10¹⁷ to 10²¹ per cm³ that give the coefficient the carriers' own sign, and leave the Fermi level within 0.5 eV of the gap.", "Doping only moves the Fermi level in the static crystal's bands, which is crude at 10²¹ per cm³. Phonon drag and polarons are left out, and whether the crystal can be so doped or so heated isn't calculated."], "structure": {"cell": {"a": 14.723, "b": 3.777, "c": 10.164, "beta": 132.79}, "sites": [["Bi", "4i", 0.3898, 0, 0.1404], ["Ti", "4i", 0.1191, 0, 0.5331], ["Ti", "4i", 0.1618, 0, 0.2183], ["O", "2a", 0, 0, 0], ["O", "4i", 0.0633, 0, 0.6683], ["O", "4i", 0.1255, 0, 0.3551], ["O", "4i", 0.2094, 0, 0.0501], ["O", "4i", 0.2994, 0, 0.7601], ["O", "4i", 0.3547, 0, 0.4291]], "relaxed_in": "r²SCAN", "starting_structure": "a calculated one from the Materials Project"}, "values": {"net_doping_per_cm3": [1e+18, 1e+19, 1e+20, 1e+21], "seebeck_coefficient_microvolt_per_K": {"300 K": [-611, -414, -226, -81], "600 K": [-706, -508, -312, -130], "900 K": [-750, -552, -354, -162]}, "seebeck_coefficient_with_scattering_by_density_of_states_microvolt_per_K": {"300 K": [-541, -344, -160, -59], "600 K": [-652, -454, -262, -107], "900 K": [-708, -510, -314, -132]}, "seebeck_coefficient_by_axis_microvolt_per_K": {"best conducting": {"300 K": [-622, -425, -237, -91], "600 K": [-718, -520, -323, -137], "900 K": [-756, -558, -360, -164]}, "second": {"300 K": [-587, -390, -202, -50], "600 K": [-675, -477, -281, -99], "900 K": [-724, -526, -329, -142]}, "third": {"300 K": [-614, -415, -215, -68], "600 K": [-690, -492, -297, -139], "900 K": [-754, -555, -359, -183]}}, "conductivity_over_relaxation_time_1e18_per_ohm_m_s": {"300 K": [0.015, 0.15, 1.4, 12], "600 K": [0.013, 0.13, 1.2, 11], "900 K": [0.011, 0.11, 1.1, 10]}, "conductivity_over_relaxation_time_by_axis_1e18_per_ohm_m_s": {"best conducting": {"300 K": [0.028, 0.28, 2.8, 26], "600 K": [0.026, 0.26, 2.6, 25], "900 K": [0.024, 0.24, 2.4, 23]}, "second": {"300 K": [0.012, 0.12, 1.1, 7.3], "600 K": [0.0084, 0.083, 0.8, 6.0], "900 K": [0.0064, 0.064, 0.62, 5.1]}, "third": {"300 K": [0.0044, 0.044, 0.43, 2.3], "600 K": [0.0034, 0.034, 0.32, 2.5], "900 K": [0.0029, 0.029, 0.28, 2.5]}}, "fermi_level_above_the_conduction_band_bottom_eV": {"300 K": [-0.12, -0.06, 0.01, 0.12], "600 K": [-0.3, -0.18, -0.06, 0.1], "900 K": [-0.5, -0.32, -0.14, 0.07]}, "conductivity_mass_in_electron_masses": {"300 K": [1.9, 1.9, 2.0, 2.4], "600 K": [2.2, 2.2, 2.3, 2.5], "900 K": [2.5, 2.5, 2.6, 2.8]}, "seebeck_mass_in_electron_masses": {"300 K": [2.5, 2.5, 2.6, 2.8], "600 K": [2.6, 2.6, 2.6, 2.5], "900 K": [2.4, 2.4, 2.4, 2.3]}, "highest_power_factor_over_relaxation_time_1e10_W_per_m_K2_s": {"300 K": 9.0, "600 K": 20, "900 K": 27}, "doping_at_that_power_factor_per_cm3": {"300 K": 4e+20, "600 K": 7e+20, "900 K": 9e+20}, "seebeck_coefficient_at_that_power_factor_microvolt_per_K": {"300 K": -135, "600 K": -162, "900 K": -175}, "gap_of_these_bands_eV": 2.5}, "ground_state": {"method": "r²SCAN", "program": "dft", "energy_above_hull_meV_per_atom": 0, "magnetic_order": "none"}, "notes_on_the_results": {"notes": ["The bands have a gap of 2.50 eV, against a gap of 2.50 eV without spin–orbit coupling.", "Within 0.3 eV of their bottom, the conduction bands have minima at the zone-boundary point k = (0, 0, 0.5) (one valley), at the zone-boundary point k = (1, 0, 0) (one valley, 0.04 eV higher) and at the zone-boundary point k = (1, 0, 0) (one valley, 0.12 eV higher). Here k is in the reciprocal axes of the conventional cell. Valleys with a barrier of under 15 meV between them count as one.", "The remaining notes are on the crystal's structure and ground state.", "Without spin–orbit coupling, a wide gap in r²SCAN of an oxide of Bi is typically within about 10% of the measured edge of absorption."]}, "run_times": {"this_property": ["r²SCAN+SOC single point with band energies, 2 runs (17 atoms, 48 k-points): 52 s (bands at 60 k-points) and 6.1 min (bands at 224 k-points) on 16 vCPUs.", "BoltzTraP2, band interpolation and Boltzmann transport (17 atoms, 16 bands, 244 irreducible k-points): 5 s on 4 vCPUs (Intel Xeon).", "BoltzTraP2, band interpolation and search for valleys (17 atoms, 16 bands, 244 irreducible k-points): 3 s on 4 vCPUs (Intel Xeon).", "Together these used 1.9 vCPU-hours."]}}